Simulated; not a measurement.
{"formula": "BaLa2CrO5", "space_group": "Immm", "property": "altermagnetism and spin splitting", "method": {"name": "r²SCAN+U (U = 1 eV on Cr)", "program": "dft", "known_error": "Its classing of a given order agreed with a second analysis for all 137 antiferromagnets in our tests, so it is as sure as the calculated order and structure."}, "notes": ["The remaining notes are on the crystal's structure and ground state.", "In our tests on oxides, the gap in r²SCAN with a U missed measured ones by 0.5 eV on average, and was about as often too wide as too narrow.", "r²SCAN+U can choose the wrong magnetic order, or give one to a crystal that really has none."], "caution": "The crystal's structure or ground state is in some doubt; see the notes after the results.", "structure": {"cell": {"a": 3.87, "b": 6.067, "c": 12.182}, "sites": [["Ba", "2a", 0, 0, 0], ["La", "4j", 0.5, 0, 0.2956], ["Cr", "2c", 0.5, 0.5, 0], ["O", "2d", 0.5, 0, 0.5], ["O", "8l", 0, 0.2446, 0.3545]], "relaxed_in": "r²SCAN+U (U = 1 eV on Cr)", "starting_structure": "a guess, made by putting other elements into a structure that a learned potential had relaxed, and scaling its cell"}, "values": {"is_altermagnet": false, "largest_spin_moment_within_a_sphere_μB": 2.93}, "ground_state": {"method": "r²SCAN+U", "program": "dft", "energy_above_hull_meV_per_atom": 112, "magnetic_order": "antiferromagnetic"}, "notes_on_the_results": {"notes": ["In the calculated order, spins are opposed in all of the Cr–Cr pairs at 3.87 Å. The real crystal's pattern can be another.", "It isn't an altermagnet, since a translation takes one spin's atoms to the other's, which makes the two spins' bands the same at every k-point. None of the orders that were searched is one.", "The remaining notes are on the crystal's structure and ground state.", "The lowest calculated mixture of competing phases rests on the fitted energy of Cr, with which that metal's compounds are usually off by 0.1 eV for each of its atoms, and seldom by over 0.3. Alloys and other metal-rich compounds of Cr are left out in r²SCAN+U, and one of them might lower the mixture."]}}